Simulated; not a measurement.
{"formula": "Sr2Ag3InSb4", "space_group": "P-4m2", "property": "orbital make-up of the electronic states", "method": {"name": "r²SCAN+rVV10, with Löwdin's projections of the states", "program": "our DFT code", "known_error": "In our tests on 61 crystals, our DFT code and VASP agreed within 0.05 eV on a centre and 1 point on a share nine times in ten, but another choice of orbitals often changes a share by 10 to 60% of itself, and typically moves a centre by 0.1 eV, or by 0.3 for an early metal's d and 0.7 for a metal's p."}, "notes": ["Our DFT code projects the states on free atoms' orbitals, made orthogonal by Löwdin's method, and our own script averages over energy, so counts and shares are approximate.", "A shell's centre is the mean energy of the middle 80% of its filled states, over all its element's atoms, and its marks are the means around their 10% and 90% points. Its count includes its share of the bonds, so a formally empty shell has one too.", "Energies are from the Fermi level, and states are counted down to −12 eV, or −17 for In 5s, In 5p, Sb 5s and Sb 5p. A shell may have gaps between its marks, so its centre is a mean and needn't be a level. Weight in a distant band can pull a mark far out, and the centre too.", "Densities of states are of both spins, and are converged to about 5%, except beside narrow peaks and in dips. Those at the Fermi level are averaged over about 0.1 eV, so beside a steep edge they take in its tail.", "The rest of the states lies in shells that aren't named, such as most elements' outer s, or in no orbital, as between the atoms. Most metals' empty p shells aren't projected on, so their neighbours' counts and shares take in part of that weight.", "The empty d shell of Sr is projected on for the shares, and not for the counts.", "The d shell of Sr is wide enough to take in part of the neighbours' states, so its weight at the Fermi level can be too high.", "These states are calculated without spin–orbit coupling, which would split In 5p and Sb 5p."], "structure": {"cell": {"a": 4.897, "c": 11.38}, "sites": [["Sr", "2g", 0, 0.5, 0.2676], ["Ag", "1a", 0, 0, 0], ["Ag", "2g", 0, 0.5, 0.6264], ["In", "1b", 0.5, 0.5, 0], ["Sb", "1c", 0.5, 0.5, 0.5], ["Sb", "1d", 0, 0, 0.5], ["Sb", "2g", 0, 0.5, 0.8621]], "relaxed_in": "r²SCAN+rVV10", "starting_structure": "a calculated one from the Alexandria database"}, "values": {"filled_shells": {"Ag 4d": {"electrons_per_atom": 9.8, "centre_eV": -5.38, "lower_mark_eV": -6.1, "upper_mark_eV": -4.1}, "In 5s": {"electrons_per_atom": 1.3, "centre_eV": -5.88, "lower_mark_eV": -10.7, "upper_mark_eV": -0.8}, "In 5p": {"electrons_per_atom": 2.1, "centre_eV": null, "lower_mark_eV": null, "upper_mark_eV": -1.4}, "Sb 5s": {"electrons_per_atom": 1.7, "centre_eV": -9.71, "lower_mark_eV": -11.1, "upper_mark_eV": -3.8}, "Sb 5p": {"electrons_per_atom": 4.0, "centre_eV": -3.2, "lower_mark_eV": -6.2, "upper_mark_eV": -0.9}}, "states_at_the_fermi_level_per_eV_per_atom": 0.2, "mean_states_per_eV_per_atom_in_ranges_from_the_fermi_level": {"−1.5 to 0 eV": 0.32, "−0.3 to 0 eV": 0.21, "0 to 0.3 eV": 0.23, "0 to 1.5 eV": 0.39}, "shares_at_the_fermi_level_percent": {"Sb 5p": 50, "Sr 4d": 10, "In 5s": 10, "Sb 5s": 8, "In 5p": 7, "Ag 4d": 5, "the rest": 10}, "states_at_the_fermi_level_per_eV_per_atom_of_its_element": {"Sr 4d": 0.1, "Ag 4d": 0.032, "In 5s": 0.21, "In 5p": 0.14, "Sb 5s": 0.039, "Sb 5p": 0.25}}, "ground_state": {"method": "r²SCAN+rVV10", "program": "our DFT code", "energy_above_hull_meV_per_atom": 118, "magnetic_order": "none"}, "notes_on_the_results": {"notes": ["Part of In 5p lies far down, among the s bands, which pull its lower mark down to −10.3 eV, and can pull its centre too, which comes out at −4.67 eV, so neither is given as a value.", "Within 1.5 eV of the Fermi level the density of states, per eV and atom and averaged over about 0.1 eV, is highest (0.86) at +1.30 eV. Within 1.5 eV of the Fermi level it is lowest (0.19) at +0.50 eV."]}, "run_times": {"this_property": ["Our DFT code, r²SCAN+rVV10 single point with density of states, 2 runs (10 atoms, 147 k-points, 1,176-point k-mesh for the density of states): 48 to 49 s each on 16 vCPUs (Intel Xeon).", "Of these, the runs added for the analysis of the shells (methods run: r²SCAN+rVV10) used 13 vCPU-minutes.", "Of these, the runs added for the analysis of the Fermi level (methods run: r²SCAN+rVV10) used 13 vCPU-minutes.", "A calculation may also rest on runs that weren't added for it."]}}